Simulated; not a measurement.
{"formula": "NaCuPuTe3", "space_group": "Cmcm", "property": "orbital make-up of the electronic states", "method": {"name": "r²SCAN+rVV10, with Löwdin's projections of the states", "program": "our DFT code", "known_error": "In our tests on 61 crystals, our DFT code and VASP agreed within 0.05 eV on a centre and 1 point on a share nine times in ten, but another choice of orbitals often changes a share by 10 to 60% of itself, and typically moves a centre by 0.1 eV, or by 0.3 for an early metal's d and 0.7 for a metal's p."}, "notes": ["Our DFT code projects the states on free atoms' orbitals, made orthogonal by Löwdin's method, and our own script averages over energy, so counts and shares are approximate.", "A shell's centre is the mean energy of the middle 80% of its filled states, over all its element's atoms, and its marks are the means around their 10% and 90% points. Its count includes its share of the bonds, so a formally empty shell has one too.", "Energies are from the valence-band top, and states are counted down to −12 eV, or −17 for Pu 6d, Te 5s and Te 5p. A shell may have gaps between its marks, so its centre is a mean and needn't be a level. Weight in a distant band can pull a mark far out, and the centre too.", "In reality the 5f states of Pu are much changed by spin–orbit coupling and by correlation, which are left out, so their figures are only a rough guide.", "The shares of the highest filled and the lowest empty state are means over any states that are degenerate with them. Those within 0.3 eV can differ, since a flatter band nearby can outweigh that state.", "The rest of the states lies in shells that aren't named, such as most elements' outer s, or in no orbital, as between the atoms. Most metals' empty p shells aren't projected on, so their neighbours' counts and shares take in part of that weight.", "The d shell of Pu is wide enough to take in part of the neighbours' states, so its weight in the filled states can be too high.", "These states are calculated without spin–orbit coupling, which would split Te 5p.", "The remaining notes are on the crystal's structure and ground state.", "A partly filled 5f shell has several states in r²SCAN, and a calculation can end in one that is up to 0.1 eV per atom above the lowest, with another gap and another ranking of the magnetic orders.", "Spin–orbit coupling, which is left out, splits the 5f bands of plutonium, and may change the band gap markedly.", "r²SCAN+rVV10 can choose the wrong magnetic order, or give one to a crystal that really has none."], "caution": "The crystal's structure or ground state is in some doubt; see the notes after the results.", "structure": {"cell": {"a": 4.292, "b": 14.331, "c": 11.298}, "sites": [["Na", "4c", 0, 0.2411, 0.25], ["Cu", "4c", 0, 0.5257, 0.25], ["Pu", "4a", 0, 0, 0], ["Te", "4c", 0, 0.9174, 0.25], ["Te", "8f", 0, 0.3607, 0.5715]], "relaxed_in": "r²SCAN+rVV10", "starting_structure": "a calculated one from the Alexandria database"}, "values": {"filled_shells": {"Cu 3d": {"electrons_per_atom": 9.8, "centre_eV": -2.28, "lower_mark_eV": -3.2, "upper_mark_eV": -1.0}, "Pu 6d": {"electrons_per_atom": 2.5, "centre_eV": null, "lower_mark_eV": null, "upper_mark_eV": -0.9}, "Pu 5f": {"electrons_per_atom": 5.2, "centre_eV": -1.29, "lower_mark_eV": -2.1, "upper_mark_eV": -0.3}, "Te 5s": {"electrons_per_atom": 1.7, "centre_eV": -10.62, "lower_mark_eV": -11.2, "upper_mark_eV": -8.3}, "Te 5p": {"electrons_per_atom": 4.5, "centre_eV": -2.17, "lower_mark_eV": -3.8, "upper_mark_eV": -0.6}}, "shares_within_0.3_eV_of_the_valence_band_top_percent": {"Pu 5f": 45, "Te 5p": 38, "Cu 3d": 11, "Pu 6d": 3, "the rest": 2}, "shares_within_0.3_eV_of_the_conduction_band_bottom_percent": {"Pu 5f": 74, "Te 5p": 19, "Cu 3d": 3, "Pu 6d": 2, "the rest": 2}, "shares_of_the_highest_filled_state_percent": {"Pu 5f": 86, "Te 5p": 10, "Cu 3d": 4, "the rest": 1}, "shares_of_the_lowest_empty_state_percent": {"Pu 5f": 95, "Te 5p": 3, "Cu 3d": 1, "the rest": 1}}, "ground_state": {"method": "r²SCAN+rVV10", "program": "our DFT code", "energy_above_hull_meV_per_atom": 35, "magnetic_order": "antiferromagnetic"}, "notes_on_the_results": {"notes": ["Part of Pu 6d lies far down, among the s bands, which pull its lower mark down to −10.7 eV, and can pull its centre too, which comes out at −3.61 eV, so neither is given as a value.", "The remaining notes are on the crystal's structure and ground state.", "The ground state's moments on plutonium are the spins alone, without the orbital moments that spin–orbit coupling brings. The real moments on plutonium, and their order, may be quite different, or they may vanish.", "In r²SCAN+rVV10, a gap as narrow as this crystal's is often half the real one, or less."]}, "run_times": {"this_property": ["Our DFT code, r²SCAN+rVV10 single point with density of states (48 atoms, 36 k-points, 160-point k-mesh for the density of states, spin-polarised): 18 min on 16 vCPUs (Intel Xeon)."]}}